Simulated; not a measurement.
{"series": "C as an interstitial at the grain boundaries of RuAl (CsCl type)", "what_changes": "the boundary", "about": "These values are gathered from the members' own records, and the series may have further members that aren't given here. A pair of members is compared in the methods that have both. The methods disagree on it if two put it in opposite orders, each by more than any stated margin, and it's otherwise too close to tell if one is within that margin. Signs are counted likewise. A percentage is null where the mean size is within the margin. Agreement between methods doesn't show that they're right.", "quantities": [{"quantity": "segregation energy, in eV: the guest's lowest form at the boundary less its lowest in the bulk, so negative where it's bound", "methods_and_checks": ["r²SCAN relaxations, from a learned potential's search, with the other methods as single points on those structures, scaled to their own lattices. They're at 0 K, with one guest in a small periodic cell. A guest is kept to its named sort of site, in the bulk too, though it may prefer another. In our tests on 6 cases in conducting compounds, twice the area moved the lowest segregation energy by 0.03 eV on average (3% of the mean size, and at most 0.05 eV), and the change in the work of separation by 0.02 eV on average (2% of the mean size, and at most 0.03 eV). Harder searches on other potentials found a form over 0.05 eV lower, in the bulk or at the boundary, in 1 of 20 random cases, and on the faces in 1 of 20. The wider cells were of NiAl, RuAl and TiN, the searches were in those, ZrN and TaN, and neither had a silicide or an antisite. An added guest in a conducting compound has many forms. Too few measurements could be compared to pass or fail our segregation energies in conducting compounds. Against the only one, a loosely measured free energy in NiAl, r²SCAN bound the guest too strongly, by 438% of the measured size."], "members": [{"member": "Σ3 (112)[1-10] symmetric tilt boundary", "note": "In r²SCAN, at the boundary, the cell without the guest is magnetic, which may be an artefact.", "r²SCAN": -1.39, "PBEsol": -1.39, "RPBE": -1.31}, {"member": "Σ5 (210)[001] symmetric tilt boundary", "r²SCAN": -0.61, "PBEsol": -0.67, "RPBE": -0.63}, {"member": "Σ5 (310)[001] symmetric tilt boundary", "r²SCAN": -0.82, "PBEsol": -0.85, "RPBE": -0.8}, {"member": "Σ7 (321)[-111] symmetric tilt boundary", "r²SCAN": -1.19, "PBEsol": -1.22, "RPBE": -1.15}, {"member": "Σ3 (111)[1-10] symmetric tilt boundary", "r²SCAN": 0.41, "PBEsol": 0.28, "RPBE": 0.33}, {"member": "Σ9 (221)[1-10] symmetric tilt boundary", "r²SCAN": -0.97, "PBEsol": -0.97, "RPBE": -0.87}], "agreement": {"margin": 0.05, "all methods": {"on_each_member's_sign": {"agree": 6, "disagree": 0}, "on_each_pair's_order": {"agree": 15, "disagree": 0}}, "PBEsol against r²SCAN": {"on_each_member's_sign": {"agree": 6, "disagree": 0}, "on_each_pair's_order": {"agree": 15, "disagree": 0}, "mean_difference": -0.0417, "mean_absolute_difference_as_percent_of_the_mean_size": 4.6, "mean_absolute_difference_in_changes_between_members_as_percent_of_their_mean_size": 7.6}, "RPBE against r²SCAN": {"on_each_member's_sign": {"agree": 6, "disagree": 0}, "on_each_pair's_order": {"agree": 15, "disagree": 0}, "mean_difference": 0.0233, "mean_absolute_difference_as_percent_of_the_mean_size": 6.3, "mean_absolute_difference_in_changes_between_members_as_percent_of_their_mean_size": 11.2}}}, {"quantity": "change in the ideal work of separation, in eV for each guest, when the boundary is parted into two free faces, with the guest in its lowest form on or just under either face", "methods_and_checks": ["r²SCAN relaxations, from a learned potential's search, with the other methods as single points on those structures, scaled to their own lattices. They're at 0 K, with one guest in a small periodic cell. A guest is kept to its named sort of site, in the bulk too, though it may prefer another. In our tests on 6 cases in conducting compounds, twice the area moved the lowest segregation energy by 0.03 eV on average (3% of the mean size, and at most 0.05 eV), and the change in the work of separation by 0.02 eV on average (2% of the mean size, and at most 0.03 eV). Harder searches on other potentials found a form over 0.05 eV lower, in the bulk or at the boundary, in 1 of 20 random cases, and on the faces in 1 of 20. The wider cells were of NiAl, RuAl and TiN, the searches were in those, ZrN and TaN, and neither had a silicide or an antisite. An added guest in a conducting compound has many forms. Too few measurements could be compared to pass or fail our changes to cohesion in conducting compounds. r²SCAN had the right sign for 0 of 2 guests that mechanical tests find to strengthen NiAl's boundaries, or for 2 of 2 with the guest left where the cut finds it. No other compound was checked."], "members": [{"member": "Σ3 (112)[1-10] symmetric tilt boundary", "note": "In r²SCAN, at the boundary, the cell without the guest is magnetic, which may be an artefact. In r²SCAN, on the faces, the cell without the guest is magnetic, which may be an artefact.", "r²SCAN": -0.25, "PBEsol": -0.32, "RPBE": -0.37}, {"member": "Σ5 (210)[001] symmetric tilt boundary", "note": "In r²SCAN, on the faces, the cell without the guest is magnetic, which may be an artefact.", "r²SCAN": -0.59, "PBEsol": -0.54, "RPBE": -0.62}, {"member": "Σ5 (310)[001] symmetric tilt boundary", "note": "In r²SCAN, PBEsol and RPBE, on the faces, the cell without the guest is magnetic, and the guest can change its moments.", "r²SCAN": -0.47, "PBEsol": -0.72, "RPBE": -0.76}, {"member": "Σ7 (321)[-111] symmetric tilt boundary", "note": "In r²SCAN, on the faces, the cell without the guest is magnetic, which may be an artefact.", "r²SCAN": -0.35, "PBEsol": -0.36, "RPBE": -0.41}, {"member": "Σ3 (111)[1-10] symmetric tilt boundary", "note": "Relaxed again without the guest, the host of the lowest form on the faces ends in another form, 0.62 eV below the clean parted cell in r²SCAN. The guest's energies there count from that host. If it takes that form only once the guest has gone, they're too high by as much. In r²SCAN, PBEsol and RPBE, on the faces, the cell without the guest is magnetic, and the guest can change its moments. So its faces are metastable, and the value of a guest that disturbs them is unsure by up to about 0.8 eV. ", "r²SCAN": -1.92, "PBEsol": -1.91, "RPBE": -1.96}, {"member": "Σ9 (221)[1-10] symmetric tilt boundary", "note": "Relaxed again without the guest, the host of the lowest form on the faces ends in another form, 0.40 eV below the clean parted cell in r²SCAN. The guest's energies there count from that host. If it takes that form only once the guest has gone, they're too high by as much. In r²SCAN and RPBE, on the faces, the cell without the guest is magnetic, which may be an artefact. In r²SCAN, PBEsol and RPBE, on the faces, the cell without the guest is magnetic, and the guest can change its moments. So its faces are metastable, and the value of a guest that disturbs them is unsure by up to about 0.4 eV.", "r²SCAN": -0.57, "PBEsol": -0.55, "RPBE": -0.62}], "agreement": {"margin": 0.05, "all methods": {"on_each_member's_sign": {"agree": 6, "disagree": 0}, "on_each_pair's_order": {"agree": 11, "disagree": 2, "too_close_to_tell": 2}}, "PBEsol against r²SCAN": {"on_each_member's_sign": {"agree": 6, "disagree": 0}, "on_each_pair's_order": {"agree": 11, "disagree": 2, "too_close_to_tell": 2}, "mean_difference": -0.0417, "mean_absolute_difference_as_percent_of_the_mean_size": 9.9, "mean_absolute_difference_in_changes_between_members_as_percent_of_their_mean_size": 19.5}, "RPBE against r²SCAN": {"on_each_member's_sign": {"agree": 6, "disagree": 0}, "on_each_pair's_order": {"agree": 11, "disagree": 2, "too_close_to_tell": 2}, "mean_difference": -0.0983, "mean_absolute_difference_as_percent_of_the_mean_size": 14.2, "mean_absolute_difference_in_changes_between_members_as_percent_of_their_mean_size": 16.9}}}]}